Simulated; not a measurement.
{"formula": "AgSbAsO6", "space_group": "C2/c", "property": "Mössbauer parameters", "of": {"nucleus": "121Sb"}, "method": {"name": "r²SCAN", "program": "dft", "known_error": "In our tests its isomer shifts missed 16 measured ones by 0.5 mm/s on average, and its quadrupole couplings missed 83 measured ones of various elements, three of them Sb's, by 10% in the median."}, "notes": ["The parameters are for atoms at rest. Velocities are for the γ ray of 37.13 keV. The coupling is eQVzz, for the ground level's tabulated quadrupole moment Q of −543 mb (Stone, IAEA, INDC(NDS)-0833, 2021).", "The hyperfine field rests on the calculated magnetic order, leaves out its orbital and dipolar parts, and isn't given as a value. At Sb in Pd₂MnSb it was 15% too large (Phys. Rev. C 13, OSTI 7362589).", "The isomer shift is against InSb, from the density at the nucleus by a straight line that is fitted to the measured shifts of 16 sites. In our tests that line put InSb itself at +0.47 mm/s, and not at zero. How well it ranks similar crystals hasn't been tested.", "Spin–orbit coupling is left out, which can move the gradients at and beside Sb. In our tests it moved some heavy elements' by next to nothing, and Bi's in Bi₂Se₃ by over half.", "The gradients are those of the magnetic state, whose order, uneven filling of the orbitals or slight distortion can give a site a gradient or an asymmetry that the structure's symmetry forbids.", "Where the asymmetry is near 1, the signs and Vzz's axis say little.", "The remaining notes are on the crystal's structure and ground state.", "r²SCAN can choose the wrong magnetic order, or give one to a crystal that really has none."], "caution": "The crystal's structure or ground state is in some doubt; see the notes after the results.", "structure": {"cell": {"a": 5.004, "b": 8.95, "c": 9.625, "beta": 92.28}, "sites": [["Ag", "4a", 0, 0, 0], ["Sb", "4e", 0, 0.3023, 0.25], ["As", "4e", 0, 0.6346, 0.25], ["O", "8f", 0.1413, 0.4793, 0.3564], ["O", "8f", 0.1788, 0.2282, 0.8565], ["O", "8f", 0.2055, 0.1496, 0.3625]], "relaxed_in": "r²SCAN", "starting_structure": "a calculated one from the Alexandria database"}, "values": {"sites": {"Sb": {"isomer_shift_mm_per_s": 7.71, "quadrupole_coupling_mm_per_s": -4.05, "Vzz_1e21_V_per_m2": 9.25, "asymmetry": 0.9, "Vzz_axis": "at 76° to its shortest bond (to O)", "contact_hyperfine_field_T": null}}}, "ground_state": {"method": "r²SCAN", "program": "dft", "energy_above_hull_meV_per_atom": 33, "magnetic_order": "antiferromagnetic"}, "notes_on_the_results": {"notes": ["At Sb the calculation gives a contact hyperfine field of zero.", "By Löwdin's projections, Sb's valence shell holds 1.00 s and 1.74 p electrons, of which the p orbital along the axis of Vzz holds 0.57 electrons, and the two across it 0.59 each on average. These counts move charge from anions to cations, so they compare only between sites with like neighbours, and to about 0.03 electron. In our tests an imbalance of under 0.2 electron followed the gradient poorly. In a few test crystals an s electron was worth about −19 mm/s of shift, and a p electron +1.", "The remaining notes are on the crystal's structure and ground state.", "The crystal's relaxation began in space group P-31c with 18 atoms in the primitive cell, and didn't keep that symmetry.", "Against the structure on which the magnetic orders were first compared, the lowest one's relaxation strains the crystal by up to 2.6% and shifts atoms by up to 0.34 Å.", "Without a U, the gap in r²SCAN of a compound with moments on an open d shell can be several times too narrow."]}, "run_times": {"this_property": ["r²SCAN single point with electric field gradients (36 atoms, 384 k-points, spin-polarised): 17 min on 16 vCPUs (AMD EPYC).", "r²SCAN single point (36 atoms, 384 k-points, spin-polarised): 28 min on 16 vCPUs (AMD EPYC).", "Together these used 12 vCPU-hours."]}}